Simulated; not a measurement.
{"formula": "CoInTiS3", "space_group": "P2_1/m", "property": "surface energy and band edges", "of": {"face": "(1 0 -1)", "termination": "In, with S at 1.38 Å beneath it as cut"}, "method": {"name": "r²SCAN on a slab, with HSE06 for the band edges that are marked so", "program": "dft", "known_error": "Magnets with a gap are untested, and on ten faces of other crystals ionisation energies were on average 0.8 eV too low in r²SCAN and 0.4 eV off in HSE06, and up to 1.7 and 1.1 too low."}, "notes": ["The slab was started in the crystal's magnetic order, and no other was tried at the face.", "Layers, chains or molecules can stay where the learned potential left them, with forces under the limit, so the outer atoms' moves are unsure.", "The moments are sizes, for each element's outermost atoms, however deep those lie. Each is within a sphere whose radius is about 0.4 of its atom's shortest bond, so a change in that bond at the face changes the value by that alone.", "The cut breaks only long contacts, 11.8 In–S (3.34 Å) per nm², for the two new faces together.", "The slab's atoms weren't shaken in DFT, so any distortion that orders the orbitals at the face may have been missed. In our tests with a U on six faces whose ions have a choice of orbitals, shaking lowered two surface energies, by 12 and 23%.", "The slab is bare and stoichiometric. A learned potential (PET-OMat) chose its cut and starting positions, from which r²SCAN relaxed it, with its middle held. A reconstruction may have been missed.", "The remaining notes are on the crystal's structure and ground state.", "A non-collinear magnetic order, of which none was calculated, may be lower.", "r²SCAN's large moments can open a gap in a chalcogenide or pnictide of Fe, Co or Ni that is really a metal, as FeSe is, though a real gap may also be over twice as wide.", "r²SCAN can choose the wrong magnetic order, or give one to a crystal that really has none.", "r²SCAN puts the magnetic metals Cr, Fe and Co too low in energy beside many of their compounds, so this crystal's energy above the hull may be too high."], "caution": "Some of these results are doubtful; see the notes after them.", "values": {"surface_energy_J_per_m2": 0.11, "ionisation_energy_eV": 4.58, "electron_affinity_eV": 4.02, "ionisation_energy_hse06_eV": 4.88, "electron_affinity_hse06_eV": 3.76, "gap_at_face_eV": 0.55, "tensile_surface_stress_averaged_over_directions_N_per_m": -0.1, "outer_atoms_move_out_from_slab_middle_A": {"In": -0.15}, "moment_within_spheres_of_topmost_atoms_μB": {"Co": 1.71}, "their_moment_within_spheres_in_the_crystal_μB": {"Co": 1.73}}, "structure": {"cell": {"a": 7.755, "b": 3.497, "c": 10.031, "beta": 115.28}, "sites": [["Co", "2e", 0.0627, 0.25, 0.1158], ["In", "2e", 0.3269, 0.25, 0.7814], ["Ti", "2e", 0.7115, 0.25, 0.6643], ["S", "2e", 0.0783, 0.25, 0.3425], ["S", "2e", 0.5457, 0.25, 0.3847], ["S", "2e", 0.7686, 0.25, 0.9173]], "relaxed_in": "r²SCAN", "starting_structure": "a calculated one from the Alexandria database", "slab": {"atoms": 36, "thickness_A": 21.7, "surface_cell": {"a": 3.5, "b": 9.71, "gamma": 90.0}}}, "ground_state": {"method": "r²SCAN", "program": "dft", "energy_above_hull_meV_per_atom": 73, "magnetic_order": "antiferromagnetic"}, "notes_on_the_results": {"notes": ["The face is weakly bound and r²SCAN lacks long-range dispersion forces, so its surface energy may be too low.", "The remaining notes are on the crystal's structure and ground state.", "The crystal's relaxation moved far from the starting structure."]}, "run_times": {"this_property": ["The learned potential PET-OMat, first guess at the structure, which DFT may not use (12 atoms): 10 s on 4 vCPUs (AMD EPYC).", "The learned potential PET-OMat, screening and relaxations of candidate slabs, 3 runs (at most 96 atoms): from 51 s (1 face) to 5.8 min (15 faces) on 16 vCPUs (AMD EPYC), summing to 8.0 min.", "r²SCAN relaxation in a fixed cell, 6 runs (spin-polarised, cell with vacuum): from 30 s (24 atoms, 21 k-points, 5 steps) to 3.2 min (60 atoms, 14 k-points, 6 steps) on 16 vCPUs (AMD EPYC), summing to 6.9 min.", "r²SCAN single point, 12 runs (spin-polarised): from 8 s (12 atoms, 126 k-points) to 94 s (60 atoms, 18 k-points, cell with vacuum) on 16 vCPUs, summing to 6.7 min.", "r²SCAN single point with band energies, 3 runs (spin-polarised, cell with vacuum): from 58 s (36 atoms, 27 k-points, bands at 23 k-points) to 3.1 min (36 atoms, 36 k-points, bands at 28 k-points) on 16 vCPUs, summing to 7.2 min.", "r²SCAN single point with band energies, 2 runs (12 atoms, bands at 1 k-point, spin-polarised): 32 s (30 k-points) and 60 s (72 k-points) on 4 vCPUs (Intel Xeon).", "HSE06 single point with band energies (12 atoms, 30 k-points, bands at 5 k-points, spin-polarised): 2.1 min on 16 vCPUs (Intel Xeon).", "HSE06 single point, 3 runs (spin-polarised, cell with vacuum): from 94 s (24 atoms, 10 k-points) to 7.0 min (36 atoms, 10 k-points) on 16 vCPUs, summing to 10 min.", "Together these used 11 vCPU-hours.", "These runs were for 3 cuts of its faces together."]}}